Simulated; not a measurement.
{"formula": "K2Li2NpS4", "space_group": "C2/m", "property": "Mössbauer parameters", "of": {"nucleus": "237Np"}, "method": {"name": "r²SCAN", "program": "dft", "known_error": "In our tests its isomer shifts missed 6 measured ones by 6 mm/s on average, of a range of 92."}, "notes": ["The parameters are for atoms at rest. They are calculated with harder PAW data than usual. Velocities are for the γ ray of 59.54 keV. The coupling is eQVzz, for the ground level's tabulated quadrupole moment Q of +3886 mb (Stone, IAEA, INDC(NDS)-0833, 2021).", "The isomer shift is against NpAl₂, from the density at the nucleus by a straight line that is fitted to the measured shifts of 6 sites. So few sites, of which only one is in a metal, make the known error itself unsure. The one of Np(VI) was missed by 16 mm/s when it was left out of the fit. We haven't compared this nucleus's calculated couplings with measured ones.", "Spin–orbit coupling is left out, which can move the gradients at and beside Np. In our tests it moved some heavy elements' by next to nothing, and Bi's in Bi₂Se₃ by over half.", "The gradients are those of the magnetic state, whose order, uneven filling of the orbitals or slight distortion can give a site a gradient or an asymmetry that the structure's symmetry forbids.", "The remaining notes are on the crystal's structure and ground state.", "A partly filled 5f shell has several states in r²SCAN, and a calculation can end in one that is up to 0.1 eV per atom above the lowest, with another gap and another ranking of the magnetic orders.", "The ground state's moments on neptunium are the spins alone, without the orbital moments that spin–orbit coupling brings. The real moments on neptunium, and their order, may be quite different, or they may vanish.", "r²SCAN puts the filled 5f levels of neptunium too high and the empty ones too low, so the real gap may be much wider than r²SCAN's.", "r²SCAN can choose the wrong magnetic order, or give one to a crystal that really has none."], "caution": "The crystal's structure or ground state is in some doubt; see the notes after the results.", "structure": {"cell": {"a": 14.724, "b": 4.074, "c": 7.466, "beta": 110.46}, "sites": [["K", "4i", 0.1382, 0, 0.5622], ["Li", "4i", 0.3169, 0, 0.0109], ["Np", "2a", 0, 0, 0], ["S", "4i", 0.195, 0, 0.1689], ["S", "4i", 0.4824, 0, 0.2307]], "relaxed_in": "r²SCAN", "starting_structure": "a calculated one from the Alexandria database"}, "values": {"sites": {"Np": {"isomer_shift_mm_per_s": -3, "quadrupole_coupling_mm_per_s": null}}}, "ground_state": {"method": "r²SCAN", "program": "dft", "energy_above_hull_meV_per_atom": null, "magnetic_order": "ferromagnetic", "kind_of_order_is_decided_in_this_method": false}, "notes_on_the_results": {"notes": ["At Np the calculation gives a quadrupole coupling eQVzz of +30.31 mm/s, from Vzz = +15.5 at 71° to its shortest bond (to S) and η = 0.37, with Vzz in 10²¹ V/m².", "No quadrupole coupling is given as a value, since the f shell may be partly filled, and this calculation can't be relied on for which of its orbitals are filled.", "No hyperfine field is given, since at Np it usually comes mostly from the 5f electrons' orbital moment, which needs spin–orbit coupling.", "The remaining notes are on the crystal's structure and ground state.", "The magnetic order is undecided, since the lowest states are too close to rank with confidence.", "The gap can differ in other magnetic orders that lie close in energy.", "The f electrons can settle in several states here, and a plain start needn't reach the lowest. So after a first relaxation and search of the magnetic orders, the DFT code searched for it, on coarse settings and with no symmetry imposed. The r²SCAN structure and order were then found again, starting from that search's orbitals. A lower state may still exist, as in a larger cell. The crystal isn't compared with competing phases, since their orbitals weren't searched in that way. The ground state wasn't run with spin–orbit coupling."]}, "run_times": {"this_property": ["r²SCAN single point with electric field gradients (9 atoms, 200 k-points, spin-polarised, 800 eV cutoff): 1.9 min on 4 vCPUs (Intel Xeon)."]}}